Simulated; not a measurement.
{"formula": "Li2SeO4·H2O", "space_group": "P2_1", "property": "spontaneous polarisation and its reversal", "method": {"name": "r²SCAN, by the Berry phase along a path from a relaxed non-polar structure, at 0 K", "program": "The DFT code, with our own scripts for that structure, the path, the branch and the barrier", "known_error": "No measurement tests this route's polarisation. In our only test against measurement of a route that moves protons, the tilting of thiourea's molecules, the polarisation was 1.9 times the measured one, and in ice a route that passes them between molecules gave one opposite to the molecules' own dipoles."}, "notes": ["The polarisation by this route is the change from the reference, a non-polar structure halfway to the reversed crystal, on the one branch that the Berry phase follows over 11 points of a path from there to the crystal, which are interpolated and not relaxed. It is the charge that this route carries, and one that moves other atoms, or turns whole molecules, can give another size or the opposite sign.", "The reference was relaxed with its symmetry held, and is given with its own axes, origin and order of sites.", "Of six far references that were found, DFT was given only the two that a learned potential, PET-OMat, chose after relaxing each itself. No value here is the potential's.", "References were sought only in the crystal's primitive cell. An antipolar order that needs a larger cell wasn't tried, and could lie far lower, even below the crystal.", "The remaining notes are on the crystal's structure and ground state.", "The gap in r²SCAN is typically 20 to 30% too narrow, by our tests."], "caution": "Some of these results are doubtful; see the notes after them.", "structure": {"cell": {"a": 5.588, "b": 4.98, "c": 8.411, "beta": 107.28}, "sites": [["Li", "2a", 0.0607, 0, 0.3975], ["Li", "2a", 0.1843, 0.5114, 0.003], ["H", "2a", 0.4574, 0.8762, 0.3215], ["H", "2a", 0.5086, 0.115, 0.4509], ["Se", "2a", 0.2175, 0.012, 0.7924], ["O", "2a", 0.0542, 0.1336, 0.6107], ["O", "2a", 0.109, 0.1399, 0.9379], ["O", "2a", 0.1795, 0.6835, 0.7894], ["O", "2a", 0.4085, 0.9549, 0.4133], ["O", "2a", 0.4884, 0.5957, 0.1738]], "relaxed_in": "r²SCAN", "starting_structure": "a measured one from the Crystallography Open Database"}, "values": {"spontaneous_polarisation_μC_per_cm2": null, "switching_barrier_upper_bound_meV_per_atom": 71.8, "polar_well_depth_upper_bound_meV_per_atom": 54.2, "ideal_switching_field_upper_bound_MV_per_cm": null, "polarisation_by_this_route_μC_per_cm2": 1.1, "its_components_along_the_axes_μC_per_cm2": {"b": 1.1}, "quanta_between_branches_μC_per_cm2": {"b": 35.7}, "shifts_along_the_polarisation_Å": {"Li1": -0.01, "Li2": 0.05, "H1": 0.06, "H2": -0.12, "Se": 0.05, "O1": -0.53, "O2": 0.69, "O3": -0.4, "O4": -0.23, "O5": 0.47}, "reference_band_gap_eV": 4.82, "reference_energy_above_the_crystal_meV_per_atom": 64.6, "reference_structure": {"space_group": "P2_1/m", "cell": {"a": 5.405, "b": 5.539, "c": 7.472, "beta": 105.89}, "sites": [["Li", "2e", 0.0426, 0.25, 0.461], ["Li", "2e", 0.8604, 0.25, 0.0933], ["H", "4f", 0.4075, 0.1131, 0.3408], ["Se", "2e", 0.2617, 0.25, 0.8373], ["O", "2e", 0.1738, 0.25, 0.0285], ["O", "2e", 0.3846, 0.25, 0.4152], ["O", "2e", 0.5733, 0.25, 0.8781], ["O", "4f", 0.1395, 0.0122, 0.7081]]}}, "ground_state": {"method": "r²SCAN", "program": "dft", "energy_above_hull_meV_per_atom": 2, "magnetic_order": "none"}, "notes_on_the_results": {"notes": ["The polarisation is given as this route's and not as the crystal's, since another route gives a much larger one, and a strong field might favour that. On this route the covalently bonded groups keep their own atoms, while on that one they exchange atoms. Other routes on which the groups keep their atoms give other values too.", "Protons move on this route. One that turns the molecules or ions that hold them right over isn't tried, and may be far easier, with a polarisation of another size or the opposite sign.", "The shifts of the crystal's sites run from the reference to the crystal, and are measured from the mean of the O atoms. The largest shift in any direction is 1.01 Å, of O.", "The path has a hump, 58% of the way from the crystal to the reference. It may be far smaller or absent on a better path, and another route could be easier. Without the hump, the barrier would be the reference's own height.", "No switching field is given, since the polarisation, as interpolated over 8 even steps, grows only slowly along part of the path, or falls there.", "The path has a gap at every point that was calculated.", "Another reference, in space group P2_1/m, lies 54.2 meV per atom above the crystal, so the polar well is at most that deep. Its unrelaxed path's barrier is 109 meV per atom. It gives the same polarisation.", "Another reference, in space group P2_1/m, lies 125 meV per atom above the crystal. Its unrelaxed path's barrier is 125 meV per atom. By that route the polarisation would be 16.7 μC/cm² along −b, since other atoms end in other places, and so more or less charge is carried across the crystal.", "Another reference, in space group P2_1/m, lies 137 meV per atom above the crystal. Its unrelaxed path's barrier is 137 meV per atom. By that route the polarisation would be 16.7 μC/cm² along −b, since other atoms end in other places, and so more or less charge is carried across the crystal.", "Another reference, in space group P2_1/m, lies 145 meV per atom above the crystal. Its unrelaxed path's barrier is 145 meV per atom. By that route the polarisation would be 70.3 μC/cm² along −b, since other atoms end in other places, and so more or less charge is carried across the crystal.", "Another reference, in space group P-1, lies 239 meV per atom above the crystal. Its unrelaxed path's barrier is 239 meV per atom. By that route the polarisation would be 36.8 μC/cm² along +b, since other atoms end in other places, and so more or less charge is carried across the crystal.", "Another reference, in space group P-1, lies 332 meV per atom above the crystal. Its unrelaxed path's barrier is 639 meV per atom. By that route the polarisation would be 16.7 μC/cm² along −b, since other atoms end in other places, and so more or less charge is carried across the crystal.", "The search went on to far references, which take a large shear, or a shift of over 1.2 Å for some atom or 0.56 Å as a root mean square. Their paths' values are printed only for comparison, since a real crystal may well not switch by so long a route.", "A far one, in space group C222_1, lies 446 meV per atom above the crystal. Its unrelaxed path's barrier is 446 meV per atom, and it carries 124 μC/cm².", "References in which each separate covalent group keeps its own atoms were tried too."]}, "run_times": {"this_property": ["r²SCAN relaxation, 12 runs (20 atoms): from 6 s (48 k-points, 2 steps) to 29 s (48 k-points, 26 steps) on 16 vCPUs (AMD EPYC), summing to 3.2 min.", "r²SCAN relaxation, 8 runs (20 atoms): from 11 s (48 k-points, 2 steps) to 65 s (48 k-points, 16 steps) on 4 vCPUs (Intel Xeon), summing to 5.4 min.", "r²SCAN single point, 4 runs (20 atoms): from 9 s (210 k-points) to 20 s (486 k-points) on 16 vCPUs (AMD EPYC), summing to 52 s.", "r²SCAN single point, 3 runs (20 atoms, 200 k-points): 29 to 41 s each on 4 vCPUs (Intel Xeon), summing to 1.8 min.", "r²SCAN single point with band energies, 12 runs (20 atoms): from 9 s (50 k-points, bands at 6 k-points) to 60 s (48 k-points, bands at 103 k-points) on 4 vCPUs, summing to 4.9 min.", "r²SCAN single point with band energies, 7 runs (20 atoms): from 6 s (48 k-points, bands at 30 k-points) to 13 s (108 k-points, bands at 122 k-points) on 16 vCPUs (AMD EPYC), summing to 66 s.", "r²SCAN single point with Berry-phase polarisation, 55 runs (20 atoms): from 24 s to 98 s (both of those: 100 k-points) on 4 vCPUs, summing to 44 min.", "r²SCAN single point with Berry-phase polarisation, 31 runs (20 atoms): from 22 s (210 k-points) to 60 s (192 k-points) on 16 vCPUs (AMD EPYC), summing to 20 min.", "The learned potential PET-OMat, screening of polarisation-switching paths (20 atoms, 6 paths): 29 s on 4 vCPUs (Intel Xeon).", "Together these used 10 vCPU-hours."]}}